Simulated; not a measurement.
{"material": "amorphous Zr₀.₉Al₀.₁O₁.₉₅ on 4H-SiC", "family": "amorphous insulators on GaN and silicon carbide", "design": {"channel": "4H-SiC", "host": "Zr", "guest": "Al", "share": 0.1, "nitrogen": 0}, "what": "one periodic stack of amorphous Zr₀.₉Al₀.₁O₁.₉₅ and 4H-SiC(0001), with two interfaces", "formula": "Al4Zr31C120H24O80Si120", "method": "Quenched from the melt with the learned potential PET-MAD, and partly relaxed in r²SCAN with the channel's inner planes held. The barriers use this stack's line-up, HSE06 edges for the channel, and dielectric-dependent PBE0 edges for the vibrating glass. The channel is two mirrored halves, whose backs are capped with hydrogen and face each other across a gap.", "check_against_measurements": {"summary": "Barriers for holes were compared with 18 photoemission values from three groups, mostly of simple oxides on GaN. A change of insulator within one group's values was 0.63 eV off, against 1.03 eV for predicting no change, but among the metal oxides alone it was hardly better than predicting no change. Barriers for electrons failed the same check (1.6 eV off, no better than no change), and oxynitrides, the interface's own dipole and the other properties are unchecked.", "properties": {"barrier for holes": {"bar": "missed, with an error in a change of 0.63 eV, where 0.5 was allowed and predicting no change gives 1.03", "least_change_taken_as_resolved": "0.65 eV"}}, "failed": {"barrier for electrons": "an error in a change of 1.63 eV, against a bar of 0.50 and 1.60 for predicting no change"}}, "known_limit": "Against 12 measured cases on GaN and SiC, ten of this method's conduction edges were within about 0.8 eV, as often high as low. MgO's was about 3 eV too low, and that of an oxide of Al and Ti 1.5 eV too high. So a change in the barrier for electrons between insulators was no better than predicting none.", "caveats": ["By our own rule, a cell is partly crystallised if its cations' strongest Bragg peak is over half a perfect crystal's. Glassy ones have 0.15 to 0.4 of it, and some lie between.", "The hybrid's gaps of these glasses can miss those of real films by about 2 eV either way. Silica's is 9.9 eV against a measured 8.9 (Afanas'ev and Stesmans, 2000), and MgO's barriers on GaN are 2.3 eV for holes and 0.1 for electrons, against a measured 1.2 and 2.8 (Supardan and colleagues, 2019)."], "quench_ps": 13.8, "partly_crystallised": false, "strongest_bragg_peak_of_the_cations": 0.362, "barriers_ev": {"electrons": 0.624, "holes": 1.884}, "r2scan_gap_at_one_k_point_ev": 2.688, "largest_force_left_ev_angstrom": 0.053, "structure_from_learned_potential": {"lattice_angstrom": [[9.228, 5.328, 0.0], [-9.228, 5.328, 0.0], [0.0, 0.0, 44.218]], "sites_fractional": [["Si", 0.0032, 0.5034, 0.6182], ["Si", 0.1708, 0.8388, 0.6208], ["Si", 0.0007, 0.0011, 0.6211], ["Si", 0.1663, 0.3356, 0.6193], ["Si", 0.3321, 0.6698, 0.6181], ["Si", 0.3388, 0.1731, 0.6204], ["Si", 0.4975, 0.5038, 0.6192], ["Si", 0.6635, 0.8306, 0.6203], ["Si", 0.5029, 0.003, 0.6188], ["Si", 0.6656, 0.34, 0.6204], ["Si", 0.8388, 0.6692, 0.6207], ["Si", 0.8351, 0.1711, 0.6203], ["C", 0.1668, 0.6716, 0.6048], ["C", 0.336, 0.0044, 0.606], ["C", 0.1683, 0.1679, 0.6065], ["C", 0.3325, 0.5023, 0.6049], ["C", 0.5014, 0.8357, 0.6049], ["C", 0.5012, 0.3389, 0.6054], ["C", 0.6694, 0.6678, 0.6065], ["C", 0.8324, 0.0009, 0.6069], ["C", 0.6685, 0.173, 0.6063], ["C", 0.8339, 0.5017, 0.6058], ["C", 0.0023, 0.8358, 0.6061], ["C", 0.0001, 0.3349, 0.605], ["Si", 0.1665, 0.6679, 0.5625], ["Si", 0.3332, 0.0005, 0.563], ["Si", 0.1668, 0.1664, 0.5633], ["Si", 0.333, 0.5001, 0.5625], ["Si", 0.5004, 0.8338, 0.5626], ["Si", 0.5002, 0.3341, 0.5627], ["Si", 0.6676, 0.6671, 0.5632], ["Si", 0.8331, 0.0, 0.5635], ["Si", 0.6673, 0.1683, 0.5631], ["Si", 0.8332, 0.5002, 0.5629], ["Si", 0.0003, 0.8335, 0.5633], ["Si", 0.9997, 0.3332, 0.5626], ["C", 0.1667, 0.5, 0.5487], ["C", 0.3333, 0.8333, 0.5487], ["C", 0.1667, 1.0, 0.5487], ["C", 0.3333, 0.3333, 0.5487], ["C", 0.5, 0.6667, 0.5487], ["C", 0.5, 0.1667, 0.5487], ["C", 0.6667, 0.5, 0.5487], ["C", 0.8333, 0.8333, 0.5487], ["C", 0.6667, 1.0, 0.5487], ["C", 0.8333, 0.3333, 0.5487], ["C", 0.0, 0.6667, 0.5487], ["C", 0.0, 0.1667, 0.5487], ["Si", 0.1667, 0.5, 0.5059], ["Si", 0.3333, 0.8333, 0.5059], ["Si", 0.1667, 1.0, 0.5059], ["Si", 0.3333, 0.3333, 0.5059], ["Si", 0.5, 0.6667, 0.5059], ["Si", 0.5, 0.1667, 0.5059], ["Si", 0.6667, 0.5, 0.5059], ["Si", 0.8333, 0.8333, 0.5059], ["Si", 0.6667, 1.0, 0.5059], ["Si", 0.8333, 0.3333, 0.5059], ["Si", 0.0, 0.6667, 0.5059], ["Si", 0.0, 0.1667, 0.5059], ["C", 0.1667, 0.6667, 0.4916], ["C", 0.3333, 0.0, 0.4916], ["C", 0.1667, 0.1667, 0.4916], ["C", 0.3333, 0.5, 0.4916], ["C", 0.5, 0.8333, 0.4916], ["C", 0.5, 0.3333, 0.4916], ["C", 0.6667, 0.6667, 0.4916], ["C", 0.8333, 0.0, 0.4916], ["C", 0.6667, 0.1667, 0.4916], ["C", 0.8333, 0.5, 0.4916], ["C", 0.0, 0.8333, 0.4916], ["C", 0.0, 0.3333, 0.4916], ["Si", 0.1667, 0.6667, 0.4489], ["Si", 0.3333, 0.0, 0.4489], ["Si", 0.1667, 0.1667, 0.4489], ["Si", 0.3333, 0.5, 0.4489], ["Si", 0.5, 0.8333, 0.4489], ["Si", 0.5, 0.3333, 0.4489], ["Si", 0.6667, 0.6667, 0.4489], ["Si", 0.8333, 0.0, 0.4489], ["Si", 0.6667, 0.1667, 0.4489], ["Si", 0.8333, 0.5, 0.4489], ["Si", 0.0, 0.8333, 0.4489], ["Si", 0.0, 0.3333, 0.4489], ["C", 1.0, 0.5, 0.4348], ["C", 0.1667, 0.8333, 0.4348], ["C", 0.0, 0.0, 0.4348], ["C", 0.1667, 0.3333, 0.4348], ["C", 0.3333, 0.6667, 0.4348], ["C", 0.3333, 0.1667, 0.4348], ["C", 0.5, 0.5, 0.4348], ["C", 0.6667, 0.8333, 0.4348], ["C", 0.5, 1.0, 0.4348], ["C", 0.6667, 0.3333, 0.4348], ["C", 0.8333, 0.6667, 0.4348], ["C", 0.8333, 0.1667, 0.4348], ["Si", 1.0, 0.5, 0.392], ["Si", 0.1667, 0.8333, 0.392], ["Si", 0.0, 0.0, 0.392], ["Si", 0.1667, 0.3333, 0.392], ["Si", 0.3333, 0.6667, 0.392], ["Si", 0.3333, 0.1667, 0.392], ["Si", 0.5, 0.5, 0.392], ["Si", 0.6667, 0.8333, 0.392], ["Si", 0.5, 1.0, 0.392], ["Si", 0.6667, 0.3333, 0.392], ["Si", 0.8333, 0.6667, 0.392], ["Si", 0.8333, 0.1667, 0.392], ["C", 0.1667, 0.6667, 0.3777], ["C", 0.3333, 0.0, 0.3777], ["C", 0.1667, 0.1667, 0.3777], ["C", 0.3333, 0.5, 0.3777], ["C", 0.5, 0.8333, 0.3777], ["C", 0.5, 0.3333, 0.3777], ["C", 0.6667, 0.6667, 0.3777], ["C", 0.8333, 0.0, 0.3777], ["C", 0.6667, 0.1667, 0.3777], ["C", 0.8333, 0.5, 0.3777], ["C", 0.0, 0.8333, 0.3777], ["C", 0.0, 0.3333, 0.3777], ["H", 0.1667, 0.6667, 0.3535], ["H", 0.3333, 0.0, 0.3535], ["H", 0.1667, 0.1667, 0.3535], ["H", 0.3333, 0.5, 0.3535], ["H", 0.5, 0.8333, 0.3535], ["H", 0.5, 0.3333, 0.3535], ["H", 0.6667, 0.6667, 0.3535], ["H", 0.8333, 0.0, 0.3535], ["H", 0.6667, 0.1667, 0.3535], ["H", 0.8333, 0.5, 0.3535], ["H", 0.0, 0.8333, 0.3535], ["H", 0.0, 0.3333, 0.3535], ["Si", 0.9977, 0.5051, 0.9999], ["Si", 0.1637, 0.8331, 0.9993], ["Si", 0.9971, 0.0004, 0.9992], ["Si", 0.1681, 0.3366, 0.001], ["Si", 0.3343, 0.6705, 0.9996], ["Si", 0.3334, 0.1676, 0.9992], ["Si", 0.4971, 0.4984, 0.9986], ["Si", 0.6649, 0.836, 0.9995], ["Si", 0.5021, 0.0012, 0.9985], ["Si", 0.6659, 0.3355, 0.0001], ["Si", 0.8314, 0.6688, 0.0008], ["Si", 0.8341, 0.1706, 0.9997], ["C", 0.1666, 0.6687, 0.0138], ["C", 0.333, 0.0006, 0.0127], ["C", 0.1656, 0.1667, 0.0138], ["C", 0.3339, 0.5035, 0.014], ["C", 0.4995, 0.8352, 0.014], ["C", 0.4982, 0.3332, 0.0139], ["C", 0.6637, 0.6674, 0.0134], ["C", 0.8323, 0.0021, 0.0139], ["C", 0.6664, 0.1684, 0.0136], ["C", 0.832, 0.5024, 0.0147], ["C", 0.9989, 0.8352, 0.014], ["C", 0.0009, 0.3381, 0.0137], ["Si", 0.1666, 0.6669, 0.0567], ["Si", 0.3335, 0.0003, 0.0563], ["Si", 0.1663, 0.1662, 0.0567], ["Si", 0.3338, 0.501, 0.0568], ["Si", 0.5, 0.8337, 0.0567], ["Si", 0.4995, 0.3333, 0.0567], ["Si", 0.6658, 0.6666, 0.0565], ["Si", 0.8333, 0.0004, 0.0567], ["Si", 0.6664, 0.1666, 0.0565], ["Si", 0.8332, 0.5005, 0.0571], ["Si", 0.9998, 0.8338, 0.0568], ["Si", 0.0002, 0.3344, 0.0568], ["C", 0.1667, 0.5, 0.0711], ["C", 0.3333, 0.8333, 0.0711], ["C", 0.1667, 1.0, 0.0711], ["C", 0.3333, 0.3333, 0.0711], ["C", 0.5, 0.6667, 0.0711], ["C", 0.5, 0.1667, 0.0711], ["C", 0.6667, 0.5, 0.0711], ["C", 0.8333, 0.8333, 0.0711], ["C", 0.6667, 1.0, 0.0711], ["C", 0.8333, 0.3333, 0.0711], ["C", 0.0, 0.6667, 0.0711], ["C", 0.0, 0.1667, 0.0711], ["Si", 0.1667, 0.5, 0.1139], ["Si", 0.3333, 0.8333, 0.1139], ["Si", 0.1667, 1.0, 0.1139], ["Si", 0.3333, 0.3333, 0.1139], ["Si", 0.5, 0.6667, 0.1139], ["Si", 0.5, 0.1667, 0.1139], ["Si", 0.6667, 0.5, 0.1139], ["Si", 0.8333, 0.8333, 0.1139], ["Si", 0.6667, 1.0, 0.1139], ["Si", 0.8333, 0.3333, 0.1139], ["Si", 0.0, 0.6667, 0.1139], ["Si", 0.0, 0.1667, 0.1139], ["C", 0.1667, 0.6667, 0.1281], ["C", 0.3333, 0.0, 0.1281], ["C", 0.1667, 0.1667, 0.1281], ["C", 0.3333, 0.5, 0.1281], ["C", 0.5, 0.8333, 0.1281], ["C", 0.5, 0.3333, 0.1281], ["C", 0.6667, 0.6667, 0.1281], ["C", 0.8333, 0.0, 0.1281], ["C", 0.6667, 0.1667, 0.1281], ["C", 0.8333, 0.5, 0.1281], ["C", 0.0, 0.8333, 0.1281], ["C", 0.0, 0.3333, 0.1281], ["Si", 0.1667, 0.6667, 0.1708], ["Si", 0.3333, 0.0, 0.1708], ["Si", 0.1667, 0.1667, 0.1708], ["Si", 0.3333, 0.5, 0.1708], ["Si", 0.5, 0.8333, 0.1708], ["Si", 0.5, 0.3333, 0.1708], ["Si", 0.6667, 0.6667, 0.1708], ["Si", 0.8333, 0.0, 0.1708], ["Si", 0.6667, 0.1667, 0.1708], ["Si", 0.8333, 0.5, 0.1708], ["Si", 0.0, 0.8333, 0.1708], ["Si", 0.0, 0.3333, 0.1708], ["C", 1.0, 0.5, 0.1849], ["C", 0.1667, 0.8333, 0.1849], ["C", 0.0, 0.0, 0.1849], ["C", 0.1667, 0.3333, 0.1849], ["C", 0.3333, 0.6667, 0.1849], ["C", 0.3333, 0.1667, 0.1849], ["C", 0.5, 0.5, 0.1849], ["C", 0.6667, 0.8333, 0.1849], ["C", 0.5, 1.0, 0.1849], ["C", 0.6667, 0.3333, 0.1849], ["C", 0.8333, 0.6667, 0.1849], ["C", 0.8333, 0.1667, 0.1849], ["Si", 1.0, 0.5, 0.2278], ["Si", 0.1667, 0.8333, 0.2278], ["Si", 0.0, 0.0, 0.2278], ["Si", 0.1667, 0.3333, 0.2278], ["Si", 0.3333, 0.6667, 0.2278], ["Si", 0.3333, 0.1667, 0.2278], ["Si", 0.5, 0.5, 0.2278], ["Si", 0.6667, 0.8333, 0.2278], ["Si", 0.5, 1.0, 0.2278], ["Si", 0.6667, 0.3333, 0.2278], ["Si", 0.8333, 0.6667, 0.2278], ["Si", 0.8333, 0.1667, 0.2278], ["C", 0.1667, 0.6667, 0.242], ["C", 0.3333, 0.0, 0.242], ["C", 0.1667, 0.1667, 0.242], ["C", 0.3333, 0.5, 0.242], ["C", 0.5, 0.8333, 0.242], ["C", 0.5, 0.3333, 0.242], ["C", 0.6667, 0.6667, 0.242], ["C", 0.8333, 0.0, 0.242], ["C", 0.6667, 0.1667, 0.242], ["C", 0.8333, 0.5, 0.242], ["C", 0.0, 0.8333, 0.242], ["C", 0.0, 0.3333, 0.242], ["H", 0.1667, 0.6667, 0.2662], ["H", 0.3333, 0.0, 0.2662], ["H", 0.1667, 0.1667, 0.2662], ["H", 0.3333, 0.5, 0.2662], ["H", 0.5, 0.8333, 0.2662], ["H", 0.5, 0.3333, 0.2662], ["H", 0.6667, 0.6667, 0.2662], ["H", 0.8333, 0.0, 0.2662], ["H", 0.6667, 0.1667, 0.2662], ["H", 0.8333, 0.5, 0.2662], ["H", 0.0, 0.8333, 0.2662], ["H", 0.0, 0.3333, 0.2662], ["O", 0.6134, 0.8251, 0.7124], ["O", 0.0126, 0.8691, 0.9086], ["Zr", 0.591, 0.2158, 0.7505], ["O", 0.7223, 0.9687, 0.829], ["Zr", 0.1752, 0.646, 0.931], ["O", 0.6866, 0.2558, 0.7909], ["O", 0.754, 0.6246, 0.9062], ["Zr", 0.4301, 0.6792, 0.7501], ["O", 0.663, 0.363, 0.6588], ["O", 0.0434, 0.0434, 0.7544], ["Zr", 0.812, 0.8211, 0.932], ["O", 0.6095, 0.5377, 0.705], ["O", 0.5781, 0.4721, 0.8564], ["O", 0.1571, 0.3335, 0.6558], ["Zr", 0.3009, 0.8536, 0.7822], ["O", 0.1602, 0.8006, 0.8599], ["O", 0.5347, 0.3735, 0.7648], ["O", 0.4506, 0.2422, 0.7114], ["O", 0.6466, 0.5956, 0.8034], ["Al", 0.5479, 0.6578, 0.6874], ["Zr", 0.9903, 0.5239, 0.7518], ["O", 0.7409, 0.3469, 0.8995], ["O", 0.2607, 0.2283, 0.7875], ["O", 0.623, 0.7731, 0.9077], ["Zr", 0.4622, 0.4029, 0.809], ["O", 0.0142, 0.2067, 0.8133], ["Zr", 0.1732, 0.4323, 0.8082], ["O", 0.1689, 0.1779, 0.9207], ["O", 0.3698, 0.5966, 0.7069], ["Zr", 0.8556, 0.4928, 0.6856], ["O", 0.1557, 0.8269, 0.9622], ["O", 0.3257, 0.6711, 0.6543], ["O", 0.2082, 0.6662, 0.7488], ["O", 0.8711, 0.0675, 0.7075], ["Zr", 0.7086, 0.5788, 0.7537], ["O", 0.9949, 0.5984, 0.9042], ["Zr", 0.7708, 0.0418, 0.8713], ["O", 0.4687, 0.2234, 0.8317], ["O", 0.3475, 0.673, 0.8965], ["Zr", 0.8074, 0.1667, 0.8015], ["O", 0.4899, 0.5035, 0.6568], ["O", 0.9883, 0.9941, 0.9618], ["O", 0.6635, 0.8377, 0.9623], ["Zr", 0.9403, 0.7215, 0.8717], ["O", 0.7928, 0.2336, 0.851], ["Al", 0.5083, 0.3721, 0.6808], ["O", 0.5907, 0.0032, 0.8914], ["O", 0.0146, 0.4272, 0.7089], ["Zr", 0.0065, 0.8516, 0.6895], ["O", 0.8509, 0.1835, 0.9631], ["Zr", 0.5055, 0.8697, 0.9268], ["O", 0.0229, 0.6696, 0.7049], ["Zr", 0.2614, 0.1739, 0.743], ["O", 0.3755, 0.4099, 0.9041], ["O", 0.8564, 0.666, 0.6583], ["O", 0.8351, 0.1713, 0.6577], ["Zr", 0.2179, 0.6567, 0.692], ["O", 0.8644, 0.5165, 0.8515], ["O", 0.8578, 0.7849, 0.7218], ["Al", 0.704, 0.7783, 0.8212], ["O", 0.3553, 0.51, 0.7821], ["O", 0.3286, 0.1712, 0.9612], ["Zr", 0.2937, 0.0168, 0.8445], ["O", 0.6754, 0.3505, 0.9635], ["O", 0.7726, 0.4201, 0.729], ["O", 0.507, 0.6994, 0.844], ["O", 0.1816, 0.851, 0.6582], ["O", 0.5991, 0.1118, 0.7103], ["Zr", 0.997, 0.2053, 0.9326], ["Zr", 0.0581, 0.042, 0.8009], ["O", 0.99, 0.3905, 0.7833], ["O", 0.7677, 0.0811, 0.7617], ["O", 0.9985, 0.9903, 0.6579], ["O", 0.3332, 0.6787, 0.9618], ["O", 0.1809, 0.9388, 0.8031], ["O", 0.2389, 0.6595, 0.807], ["O", 0.8466, 0.8856, 0.7926], ["Zr", 0.2091, 0.2375, 0.8754], ["O", 0.9922, 0.5244, 0.9625], ["Al", 0.3294, 0.3346, 0.9426], ["O", 0.4016, 0.9184, 0.8269], ["Zr", 0.209, 0.9915, 0.9281], ["O", 0.9985, 0.2206, 0.88], ["O", 0.3708, 0.1934, 0.6572], ["Zr", 0.8064, 0.4972, 0.9342], ["O", 0.2999, 0.3843, 0.8399], ["O", 0.643, 0.8124, 0.6576], ["O", 0.0724, 0.4189, 0.9172], ["O", 0.1995, 0.2867, 0.7179], ["Zr", 0.8113, 0.9245, 0.7465], ["Zr", 0.9666, 0.4097, 0.8772], ["O", 0.8156, 0.7918, 0.853], ["O", 0.1897, 0.0022, 0.7093], ["Zr", 0.6732, 0.0019, 0.6869], ["Zr", 0.3185, 0.7262, 0.8502], ["O", 0.1273, 0.0681, 0.8465], ["O", 0.8498, 0.0123, 0.9126], ["O", 0.0067, 0.507, 0.6553], ["O", 0.1392, 0.5036, 0.8511], ["O", 0.1778, 0.3335, 0.9637], ["O", 0.6321, 0.716, 0.7579], ["O", 0.3127, 0.1069, 0.8875], ["O", 0.827, 0.6711, 0.9631], ["O", 0.4785, 0.4778, 0.9621], ["Zr", 0.0389, 0.2601, 0.693], ["Zr", 0.5216, 0.5955, 0.8825], ["O", 0.5111, 0.9951, 0.9618], ["O", 0.9051, 0.63, 0.7696], ["O", 0.3036, 0.865, 0.9171], ["O", 0.3521, 0.8511, 0.7053], ["Zr", 0.3823, 0.0381, 0.6899], ["Zr", 0.6625, 0.3435, 0.8575], ["O", 0.5129, 0.008, 0.6558], ["O", 0.383, 0.06, 0.7574], ["O", 0.4802, 0.8643, 0.7691]]}, "structure_after_r2scan": {"lattice_angstrom": [[9.228, 5.328, 0.0], [-9.228, 5.328, 0.0], [0.0, 0.0, 44.218]], "sites_fractional": [["Si", 0.0041, 0.5008, 0.6184], ["Si", 0.1708, 0.8361, 0.6206], ["Si", 0.0011, 0.9987, 0.6213], ["Si", 0.1668, 0.3332, 0.6194], ["Si", 0.3329, 0.6672, 0.6181], ["Si", 0.339, 0.17, 0.6205], ["Si", 0.4975, 0.5001, 0.6192], ["Si", 0.6634, 0.8271, 0.6201], ["Si", 0.503, 0.9995, 0.6189], ["Si", 0.6657, 0.3366, 0.6202], ["Si", 0.8385, 0.6659, 0.6208], ["Si", 0.8352, 0.1678, 0.6206], ["C", 0.1674, 0.6691, 0.605], ["C", 0.3363, 0.0018, 0.6061], ["C", 0.1686, 0.1657, 0.6067], ["C", 0.333, 0.4999, 0.605], ["C", 0.5017, 0.8331, 0.6048], ["C", 0.5012, 0.3359, 0.6054], ["C", 0.6692, 0.6646, 0.6065], ["C", 0.8326, 0.9982, 0.6071], ["C", 0.6687, 0.17, 0.6065], ["C", 0.8345, 0.4991, 0.6059], ["C", 0.002, 0.8335, 0.6063], ["C", 0.0003, 0.3325, 0.6052], ["Si", 0.1666, 0.6674, 0.5626], ["Si", 0.3334, 0.0002, 0.5631], ["Si", 0.167, 0.1661, 0.5634], ["Si", 0.3331, 0.4997, 0.5626], ["Si", 0.5004, 0.8334, 0.5626], ["Si", 0.5001, 0.3337, 0.5628], ["Si", 0.6674, 0.6663, 0.5632], ["Si", 0.8331, 0.9995, 0.5636], ["Si", 0.6673, 0.1678, 0.5632], ["Si", 0.8332, 0.4997, 0.5629], ["Si", 0.0003, 0.8333, 0.5633], ["Si", 0.9997, 0.3328, 0.5627], ["C", 0.1667, 0.5, 0.5487], ["C", 0.3333, 0.8333, 0.5487], ["C", 0.1667, 1.0, 0.5487], ["C", 0.3333, 0.3333, 0.5487], ["C", 0.5, 0.6667, 0.5487], ["C", 0.5, 0.1667, 0.5487], ["C", 0.6667, 0.5, 0.5487], ["C", 0.8333, 0.8333, 0.5487], ["C", 0.6667, 1.0, 0.5487], ["C", 0.8333, 0.3333, 0.5487], ["C", 0.0, 0.6667, 0.5487], ["C", 0.0, 0.1667, 0.5487], ["Si", 0.1667, 0.5, 0.5059], ["Si", 0.3333, 0.8333, 0.5059], ["Si", 0.1667, 1.0, 0.5059], ["Si", 0.3333, 0.3333, 0.5059], ["Si", 0.5, 0.6667, 0.5059], ["Si", 0.5, 0.1667, 0.5059], ["Si", 0.6667, 0.5, 0.5059], ["Si", 0.8333, 0.8333, 0.5059], ["Si", 0.6667, 1.0, 0.5059], ["Si", 0.8333, 0.3333, 0.5059], ["Si", 0.0, 0.6667, 0.5059], ["Si", 0.0, 0.1667, 0.5059], ["C", 0.1667, 0.6667, 0.4916], ["C", 0.3333, 0.0, 0.4916], ["C", 0.1667, 0.1667, 0.4916], ["C", 0.3333, 0.5, 0.4916], ["C", 0.5, 0.8333, 0.4916], ["C", 0.5, 0.3333, 0.4916], ["C", 0.6667, 0.6667, 0.4916], ["C", 0.8333, 0.0, 0.4916], ["C", 0.6667, 0.1667, 0.4916], ["C", 0.8333, 0.5, 0.4916], ["C", 0.0, 0.8333, 0.4916], ["C", 0.0, 0.3333, 0.4916], ["Si", 0.1667, 0.6667, 0.4489], ["Si", 0.3333, 0.0, 0.4489], ["Si", 0.1667, 0.1667, 0.4489], ["Si", 0.3333, 0.5, 0.4489], ["Si", 0.5, 0.8333, 0.4489], ["Si", 0.5, 0.3333, 0.4489], ["Si", 0.6667, 0.6667, 0.4489], ["Si", 0.8333, 0.0, 0.4489], ["Si", 0.6667, 0.1667, 0.4489], ["Si", 0.8333, 0.5, 0.4489], ["Si", 0.0, 0.8333, 0.4489], ["Si", 0.0, 0.3333, 0.4489], ["C", 1.0, 0.5, 0.4348], ["C", 0.1667, 0.8333, 0.4348], ["C", 0.0, 0.0, 0.4348], ["C", 0.1667, 0.3333, 0.4348], ["C", 0.3333, 0.6667, 0.4348], ["C", 0.3333, 0.1667, 0.4348], ["C", 0.5, 0.5, 0.4348], ["C", 0.6667, 0.8333, 0.4348], ["C", 0.5, 1.0, 0.4348], ["C", 0.6667, 0.3333, 0.4348], ["C", 0.8333, 0.6667, 0.4348], ["C", 0.8333, 0.1667, 0.4348], ["Si", 1.0, 0.5, 0.392], ["Si", 0.1667, 0.8333, 0.392], ["Si", 0.0, 0.0, 0.392], ["Si", 0.1667, 0.3333, 0.392], ["Si", 0.3333, 0.6667, 0.392], ["Si", 0.3333, 0.1667, 0.392], ["Si", 0.5, 0.5, 0.392], ["Si", 0.6667, 0.8333, 0.392], ["Si", 0.5, 1.0, 0.392], ["Si", 0.6667, 0.3333, 0.392], ["Si", 0.8333, 0.6667, 0.392], ["Si", 0.8333, 0.1667, 0.392], ["C", 0.1667, 0.6667, 0.3777], ["C", 0.3333, 0.0, 0.3777], ["C", 0.1667, 0.1667, 0.3777], ["C", 0.3333, 0.5, 0.3777], ["C", 0.5, 0.8333, 0.3777], ["C", 0.5, 0.3333, 0.3777], ["C", 0.6667, 0.6667, 0.3777], ["C", 0.8333, 0.0, 0.3777], ["C", 0.6667, 0.1667, 0.3777], ["C", 0.8333, 0.5, 0.3777], ["C", 0.0, 0.8333, 0.3777], ["C", 0.0, 0.3333, 0.3777], ["H", 0.1667, 0.6667, 0.3535], ["H", 0.3333, 0.0, 0.3535], ["H", 0.1667, 0.1667, 0.3535], ["H", 0.3333, 0.5, 0.3535], ["H", 0.5, 0.8333, 0.3535], ["H", 0.5, 0.3333, 0.3535], ["H", 0.6667, 0.6667, 0.3535], ["H", 0.8333, 0.0, 0.3535], ["H", 0.6667, 0.1667, 0.3535], ["H", 0.8333, 0.5, 0.3535], ["H", 0.0, 0.8333, 0.3535], ["H", 0.0, 0.3333, 0.3535], ["Si", 0.9967, 0.5019, 0.0002], ["Si", 0.1628, 0.8305, 0.9997], ["Si", 0.996, 0.9975, 0.9995], ["Si", 0.1672, 0.3334, 0.0009], ["Si", 0.3332, 0.6677, 1.0], ["Si", 0.3325, 0.1649, 0.9995], ["Si", 0.4958, 0.4954, 0.9988], ["Si", 0.6643, 0.8331, 0.0], ["Si", 0.5018, 0.9984, 0.9986], ["Si", 0.6645, 0.3321, 0.0005], ["Si", 0.8303, 0.6653, 0.0008], ["Si", 0.8334, 0.1676, 0.0], ["C", 0.1656, 0.6661, 0.014], ["C", 0.3327, 0.9983, 0.0127], ["C", 0.1649, 0.1643, 0.0138], ["C", 0.3328, 0.5009, 0.014], ["C", 0.4988, 0.8325, 0.0142], ["C", 0.4976, 0.3309, 0.0141], ["C", 0.6629, 0.6644, 0.0135], ["C", 0.8317, 0.9997, 0.0141], ["C", 0.6659, 0.166, 0.0137], ["C", 0.8309, 0.4996, 0.0147], ["C", 0.9978, 0.8323, 0.014], ["C", 0.0004, 0.3356, 0.0138], ["Si", 0.1665, 0.6665, 0.0568], ["Si", 0.3334, 0.9998, 0.0563], ["Si", 0.1662, 0.1658, 0.0567], ["Si", 0.3335, 0.5005, 0.0568], ["Si", 0.4998, 0.8332, 0.0568], ["Si", 0.4994, 0.3327, 0.0567], ["Si", 0.6655, 0.6659, 0.0565], ["Si", 0.833, 0.9999, 0.0567], ["Si", 0.6663, 0.1662, 0.0566], ["Si", 0.8329, 0.4999, 0.0571], ["Si", 0.9996, 0.8333, 0.0568], ["Si", 0.0002, 0.334, 0.0567], ["C", 0.1667, 0.5, 0.0711], ["C", 0.3333, 0.8333, 0.0711], ["C", 0.1667, 1.0, 0.0711], ["C", 0.3333, 0.3333, 0.0711], ["C", 0.5, 0.6667, 0.0711], ["C", 0.5, 0.1667, 0.0711], ["C", 0.6667, 0.5, 0.0711], ["C", 0.8333, 0.8333, 0.0711], ["C", 0.6667, 1.0, 0.0711], ["C", 0.8333, 0.3333, 0.0711], ["C", 0.0, 0.6667, 0.0711], ["C", 0.0, 0.1667, 0.0711], ["Si", 0.1667, 0.5, 0.1139], ["Si", 0.3333, 0.8333, 0.1139], ["Si", 0.1667, 1.0, 0.1139], ["Si", 0.3333, 0.3333, 0.1139], ["Si", 0.5, 0.6667, 0.1139], ["Si", 0.5, 0.1667, 0.1139], ["Si", 0.6667, 0.5, 0.1139], ["Si", 0.8333, 0.8333, 0.1139], ["Si", 0.6667, 1.0, 0.1139], ["Si", 0.8333, 0.3333, 0.1139], ["Si", 0.0, 0.6667, 0.1139], ["Si", 0.0, 0.1667, 0.1139], ["C", 0.1667, 0.6667, 0.1281], ["C", 0.3333, 0.0, 0.1281], ["C", 0.1667, 0.1667, 0.1281], ["C", 0.3333, 0.5, 0.1281], ["C", 0.5, 0.8333, 0.1281], ["C", 0.5, 0.3333, 0.1281], ["C", 0.6667, 0.6667, 0.1281], ["C", 0.8333, 0.0, 0.1281], ["C", 0.6667, 0.1667, 0.1281], ["C", 0.8333, 0.5, 0.1281], ["C", 0.0, 0.8333, 0.1281], ["C", 0.0, 0.3333, 0.1281], ["Si", 0.1667, 0.6667, 0.1708], ["Si", 0.3333, 0.0, 0.1708], ["Si", 0.1667, 0.1667, 0.1708], ["Si", 0.3333, 0.5, 0.1708], ["Si", 0.5, 0.8333, 0.1708], ["Si", 0.5, 0.3333, 0.1708], ["Si", 0.6667, 0.6667, 0.1708], ["Si", 0.8333, 0.0, 0.1708], ["Si", 0.6667, 0.1667, 0.1708], ["Si", 0.8333, 0.5, 0.1708], ["Si", 0.0, 0.8333, 0.1708], ["Si", 0.0, 0.3333, 0.1708], ["C", 1.0, 0.5, 0.1849], ["C", 0.1667, 0.8333, 0.1849], ["C", 0.0, 0.0, 0.1849], ["C", 0.1667, 0.3333, 0.1849], ["C", 0.3333, 0.6667, 0.1849], ["C", 0.3333, 0.1667, 0.1849], ["C", 0.5, 0.5, 0.1849], ["C", 0.6667, 0.8333, 0.1849], ["C", 0.5, 1.0, 0.1849], ["C", 0.6667, 0.3333, 0.1849], ["C", 0.8333, 0.6667, 0.1849], ["C", 0.8333, 0.1667, 0.1849], ["Si", 1.0, 0.5, 0.2278], ["Si", 0.1667, 0.8333, 0.2278], ["Si", 0.0, 0.0, 0.2278], ["Si", 0.1667, 0.3333, 0.2278], ["Si", 0.3333, 0.6667, 0.2278], ["Si", 0.3333, 0.1667, 0.2278], ["Si", 0.5, 0.5, 0.2278], ["Si", 0.6667, 0.8333, 0.2278], ["Si", 0.5, 1.0, 0.2278], ["Si", 0.6667, 0.3333, 0.2278], ["Si", 0.8333, 0.6667, 0.2278], ["Si", 0.8333, 0.1667, 0.2278], ["C", 0.1667, 0.6667, 0.242], ["C", 0.3333, 0.0, 0.242], ["C", 0.1667, 0.1667, 0.242], ["C", 0.3333, 0.5, 0.242], ["C", 0.5, 0.8333, 0.242], ["C", 0.5, 0.3333, 0.242], ["C", 0.6667, 0.6667, 0.242], ["C", 0.8333, 0.0, 0.242], ["C", 0.6667, 0.1667, 0.242], ["C", 0.8333, 0.5, 0.242], ["C", 0.0, 0.8333, 0.242], ["C", 0.0, 0.3333, 0.242], ["H", 0.1667, 0.6667, 0.2662], ["H", 0.3333, 0.0, 0.2662], ["H", 0.1667, 0.1667, 0.2662], ["H", 0.3333, 0.5, 0.2662], ["H", 0.5, 0.8333, 0.2662], ["H", 0.5, 0.3333, 0.2662], ["H", 0.6667, 0.6667, 0.2662], ["H", 0.8333, 0.0, 0.2662], ["H", 0.6667, 0.1667, 0.2662], ["H", 0.8333, 0.5, 0.2662], ["H", 0.0, 0.8333, 0.2662], ["H", 0.0, 0.3333, 0.2662], ["O", 0.6092, 0.8122, 0.7122], ["O", 0.0078, 0.8578, 0.9092], ["Zr", 0.5912, 0.2012, 0.7507], ["O", 0.7223, 0.954, 0.8286], ["Zr", 0.1735, 0.6426, 0.9314], ["O", 0.6875, 0.2429, 0.7913], ["O", 0.7466, 0.6111, 0.9063], ["Zr", 0.4293, 0.6658, 0.75], ["O", 0.6627, 0.3576, 0.6587], ["O", 0.0436, 0.0316, 0.7544], ["Zr", 0.8066, 0.8116, 0.9325], ["O", 0.6044, 0.5256, 0.7054], ["O", 0.5816, 0.4565, 0.8554], ["O", 0.1586, 0.3314, 0.656], ["Zr", 0.3011, 0.8394, 0.7833], ["O", 0.1569, 0.7881, 0.8607], ["O", 0.5386, 0.3608, 0.7652], ["O", 0.4518, 0.2305, 0.7114], ["O", 0.6438, 0.5841, 0.8033], ["Al", 0.5447, 0.6464, 0.6871], ["Zr", 0.9888, 0.5107, 0.7518], ["O", 0.74, 0.3356, 0.8995], ["O", 0.2634, 0.2127, 0.7871], ["O", 0.6169, 0.7602, 0.9089], ["Zr", 0.4625, 0.3877, 0.8092], ["O", 0.0173, 0.1953, 0.8131], ["Zr", 0.175, 0.4226, 0.8084], ["O", 0.169, 0.1727, 0.9208], ["O", 0.3658, 0.5831, 0.7067], ["Zr", 0.8551, 0.4845, 0.6854], ["O", 0.1535, 0.8227, 0.9625], ["O", 0.3291, 0.6674, 0.6544], ["O", 0.2067, 0.6545, 0.7501], ["O", 0.8691, 0.0555, 0.7078], ["Zr", 0.7056, 0.5655, 0.7536], ["O", 0.9914, 0.5897, 0.9047], ["Zr", 0.7696, 0.0271, 0.8713], ["O", 0.4678, 0.207, 0.8321], ["O", 0.3355, 0.6685, 0.8987], ["Zr", 0.8109, 0.1567, 0.8015], ["O", 0.4896, 0.4959, 0.6568], ["O", 0.9872, 0.9899, 0.9619], ["O", 0.6635, 0.8329, 0.9628], ["Zr", 0.9412, 0.7101, 0.872], ["O", 0.795, 0.2204, 0.8506], ["Al", 0.5056, 0.3606, 0.6807], ["O", 0.5901, 0.9907, 0.8908], ["O", 0.0168, 0.4159, 0.709], ["Zr", 0.0068, 0.8438, 0.6888], ["O", 0.8505, 0.1785, 0.9634], ["Zr", 0.5019, 0.8627, 0.9274], ["O", 0.0211, 0.6588, 0.7051], ["Zr", 0.2615, 0.1601, 0.7425], ["O", 0.3793, 0.4024, 0.9039], ["O", 0.8558, 0.6608, 0.6584], ["O", 0.8356, 0.1658, 0.6581], ["Zr", 0.2145, 0.6416, 0.6913], ["O", 0.8666, 0.5047, 0.8519], ["O", 0.8592, 0.7758, 0.7213], ["Al", 0.7086, 0.7676, 0.8208], ["O", 0.3548, 0.4968, 0.7818], ["O", 0.3277, 0.1672, 0.9614], ["Zr", 0.2916, 0.0025, 0.8455], ["O", 0.6716, 0.343, 0.9637], ["O", 0.7731, 0.4073, 0.7284], ["O", 0.503, 0.6834, 0.8466], ["O", 0.1806, 0.8465, 0.6581], ["O", 0.5952, 0.0948, 0.7107], ["Zr", 0.9948, 0.1966, 0.9331], ["Zr", 0.062, 0.0318, 0.8009], ["O", 0.9906, 0.3795, 0.7836], ["O", 0.7653, 0.0659, 0.7622], ["O", 0.0002, 0.9892, 0.6584], ["O", 0.3313, 0.6755, 0.9622], ["O", 0.1816, 0.9259, 0.8036], ["O", 0.2396, 0.647, 0.8084], ["O", 0.8511, 0.8718, 0.7926], ["Zr", 0.208, 0.2263, 0.8753], ["O", 0.9899, 0.5189, 0.9628], ["Al", 0.3289, 0.3299, 0.9426], ["O", 0.4001, 0.9039, 0.8283], ["Zr", 0.2049, 0.9848, 0.9289], ["O", 0.9975, 0.2095, 0.8805], ["O", 0.3709, 0.1867, 0.6574], ["Zr", 0.8033, 0.4857, 0.9346], ["O", 0.2993, 0.3678, 0.8389], ["O", 0.6433, 0.8058, 0.6574], ["O", 0.067, 0.4093, 0.9179], ["O", 0.198, 0.272, 0.7175], ["Zr", 0.8132, 0.9129, 0.7467], ["Zr", 0.9678, 0.3988, 0.8776], ["O", 0.806, 0.774, 0.8545], ["O", 0.1896, 0.9896, 0.7095], ["Zr", 0.6733, 0.9903, 0.6868], ["Zr", 0.3213, 0.7124, 0.8519], ["O", 0.1234, 0.0533, 0.8469], ["O", 0.8459, 0.0029, 0.9131], ["O", 0.0096, 0.5041, 0.6556], ["O", 0.1429, 0.4902, 0.8523], ["O", 0.1765, 0.3282, 0.9636], ["O", 0.6335, 0.7064, 0.7578], ["O", 0.3093, 0.0981, 0.8877], ["O", 0.8244, 0.6634, 0.9631], ["O", 0.4762, 0.4732, 0.9624], ["Zr", 0.0384, 0.2471, 0.6924], ["Zr", 0.5377, 0.5831, 0.8829], ["O", 0.5118, 0.9905, 0.9621], ["O", 0.8999, 0.6132, 0.7696], ["O", 0.3048, 0.8659, 0.9182], ["O", 0.345, 0.8364, 0.7051], ["Zr", 0.3816, 0.0253, 0.6897], ["Zr", 0.6646, 0.3263, 0.8569], ["O", 0.513, 0.0003, 0.6559], ["O", 0.3843, 0.0468, 0.7577], ["O", 0.4789, 0.8482, 0.7699]]}, "definitions": "The barrier for holes is the channel's valence edge less the insulator's, and that for electrons is the insulator's conduction edge less the channel's. By our own rule, the glass's valence edge passes over one filled level for every 20 anions, which in oxides usually puts it 0.2 to 0.7 eV under the highest, and with nitrogen can put it further. Its conduction edge passes over up to as many empty levels that are spread over fewer than ten atoms.", "run_times": ["r²SCAN and HSE06 on the channel's crystal (8 atoms): 8 s on 16 vCPUs (Intel Xeon).", "melt, quench and vibrations of the glass with PET-MAD, 6 runs (103 atoms): 2,084 to 2,220 s each on 4 vCPUs (AMD EPYC).", "r²SCAN relaxation of the glass in the DFT code, 6 runs (103 atoms): 127 to 911 s each on 16 vCPUs (AMD EPYC, Intel Xeon).", "levels of the glass in the DFT code, once with HSE06 and twice with dielectric-dependent PBE0, 6 runs (103 atoms): 203 to 425 s each on 16 vCPUs (AMD EPYC, Intel Xeon).", "melt and quench of the insulator on the channel with PET-MAD, 10 runs (283 atoms): 1,356 to 1,946 s each on 16 vCPUs (AMD EPYC).", "r²SCAN relaxation of the stack in the DFT code, 10 runs (379 atoms): 182 to 670 s each on 16 vCPUs (AMD EPYC, Intel Xeon)."]}